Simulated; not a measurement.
{"formula": "Mg3Ga2Se6", "space_group": "R3", "property": "Raman spectrum", "method": {"name": "harmonic modes at Γ, from force constants by displacements in r²SCAN+rVV10, and Born charges and Raman tensors by perturbation theory in r²SCAN, with Placzek's formula for a powder's areas at 532 nm and 300 K, off resonance", "program": "The DFT code, with our own scripts for the modes, their symmetries and their areas", "known_error": "In our tests on 40 insulators, half of 110 measured Raman lines were met within 1.4%, and nine in ten within 7%; the line of largest area was the one that is measured strongest in 8 of 10 crystals (whose spectra we took from memory), and no efficiency was set against a measured one."}, "notes": ["Strongest means of largest area. Widths aren't calculated, and a narrow line may stand taller.", "Only a few kinds of bond are examined in naming a mode's motion, so it may also stretch others.", "Stability away from Γ wasn't calculated.", "The remaining notes are on the crystal's structure and ground state.", "The gap in r²SCAN+rVV10 is typically 20 to 30% too narrow, by our tests."], "caution": "Some of these results are doubtful; see the notes after them.", "structure": {"cell": {"a": 7.1, "c": 19.692}, "sites": [["Mg", "9b", 0.0051, 0.3132, 0], ["Ga", "3a", 0, 0, 0.1685], ["Ga", "3a", 0, 0, 0.5043], ["Se", "3a", 0, 0, 0.2913], ["Se", "3a", 0, 0, 0.628], ["Se", "3a", 0, 0, 0.9449], ["Se", "9b", 0.0167, 0.3346, 0.1316]], "relaxed_in": "r²SCAN+rVV10", "starting_structure": "a calculated one, made by putting other elements into a structure from the Materials Project or the Crystallography Open Database and relaxing it with the learned potential PET-OMat"}, "values": {"lines_allowed_by_symmetry": 20, "strongest_line_cm-1": 111, "strongest_line_percent_of_area": 51, "strongest_line_efficiency_1e-9_per_cm_per_sr": 930, "total_efficiency_1e-9_per_cm_per_sr": 1800, "lines": [{"frequency_cm-1": 53, "symmetry": "E", "area_percent_of_strongest": 11, "kinetic_energy_and_motion": "Se 71%, Ga 15%"}, {"frequency_cm-1": 65, "symmetry": "A", "area_percent_of_strongest": 4, "kinetic_energy_and_motion": "Se 81%"}, {"frequency_cm-1": 73, "symmetry": "E", "area_percent_of_strongest": 6, "kinetic_energy_and_motion": "Se 77%, Mg 19%"}, {"frequency_cm-1": 79, "symmetry": "A", "area_percent_of_strongest": 12, "kinetic_energy_and_motion": "Se 57%, Ga 38%"}, {"frequency_cm-1": 101, "symmetry": "E", "area_percent_of_strongest": 14, "kinetic_energy_and_motion": "Se 61%, Ga 33%"}, {"frequency_cm-1": 111, "symmetry": "A", "area_percent_of_strongest": 100, "kinetic_energy_and_motion": "Se 93%"}, {"frequency_cm-1": 115, "symmetry": "E", "area_percent_of_strongest": 8, "kinetic_energy_and_motion": "Se 72%, Mg 20%"}, {"frequency_cm-1": 171, "symmetry": "E", "area_percent_of_strongest": 3, "kinetic_energy_and_motion": "Se 92%"}, {"frequency_cm-1": 184, "symmetry": "A", "area_percent_of_strongest": 15, "kinetic_energy_and_motion": "Se 93%"}, {"frequency_cm-1": 198, "symmetry": "A", "area_percent_of_strongest": "<1", "kinetic_energy_and_motion": "Se 96%; stretches Ga–Se"}, {"frequency_cm-1": 228, "symmetry": "A", "area_percent_of_strongest": 1, "kinetic_energy_and_motion": "Se 49%, Ga 46%; stretches Ga–Se"}, {"frequency_cm-1": 229, "symmetry": "E", "area_percent_of_strongest": 5, "kinetic_energy_and_motion": "Ga 51%, Se 49%; stretches Ga–Se"}, {"frequency_cm-1": 235, "symmetry": "E", "area_percent_of_strongest": 3, "kinetic_energy_and_motion": "Ga 58%, Se 42%; stretches Ga–Se"}, {"frequency_cm-1": 236, "symmetry": "A", "area_percent_of_strongest": 4, "kinetic_energy_and_motion": "Ga 53%, Se 42%; stretches Ga–Se"}, {"frequency_cm-1": 260, "symmetry": "E", "area_percent_of_strongest": "<1", "kinetic_energy_and_motion": "Mg 75%, Se 22%; stretches Mg–Se"}, {"frequency_cm-1": 268, "symmetry": "A", "area_percent_of_strongest": "<1", "kinetic_energy_and_motion": "Mg 84%; stretches Mg–Se"}, {"frequency_cm-1": 276, "symmetry": "E", "area_percent_of_strongest": "<1", "kinetic_energy_and_motion": "Mg 75%, Se 24%; stretches Mg–Se"}, {"frequency_cm-1": 279, "symmetry": "A", "area_percent_of_strongest": "<1", "kinetic_energy_and_motion": "Mg 89%; stretches Mg–Se"}, {"frequency_cm-1": 336, "symmetry": "E", "area_percent_of_strongest": 3, "kinetic_energy_and_motion": "Mg 79%, Se 21%; stretches Mg–Se"}, {"frequency_cm-1": 348, "symmetry": "A", "area_percent_of_strongest": 6, "kinetic_energy_and_motion": "Mg 90%; stretches Mg–Se"}], "optical_modes_by_where_symmetry_allows_them": {"Raman and infrared": "10A + 10E"}, "mean_electronic_permittivity": 5.23}, "ground_state": {"method": "r²SCAN+rVV10", "program": "dft", "energy_above_hull_meV_per_atom": 55, "magnetic_order": "none"}, "notes_on_the_results": {"notes": ["In the vibration at 111 cm⁻¹, with the largest move of an atom taken as 0.1 Å, the first-order changes of length include +0.01 to +0.03 Å for Ga–Se (2.42 to 2.44 Å long) and +0.01 to +0.02 Å for Mg–Se (2.46 to 2.59 Å long, and changing most at 2.59).", "For the three strongest lines, the sites with at least 15% of the kinetic energy are: Se4 (52%) and Se3 (36%) in the A line at 111 cm⁻¹; Se4 (57%) and Se2 (18%) in the A line at 184 cm⁻¹; Se4 (43%), Ga2 (17%) and Ga1 (16%) in the E line at 101 cm⁻¹. An element's sites are numbered in the structure's order.", "With a least direct gap of only 1.85 eV in r²SCAN+rVV10, the Raman strengths are rough, and in our test a gap of 1.2 eV gave ZnO the wrong strongest line. They grow fast as a gap narrows, so any error in the gap shows in them, and a laser of 2.33 eV that is near the real gap, or above it, gives other strengths, by resonance.", "Polar modes are given at their transverse frequencies, with only the Raman area that is scattered within about 15 cm⁻¹ of those. Their longitudinal and oblique waves scatter at other frequencies, up to 356 cm⁻¹, and are left out of the lines, the total and the shares."]}, "run_times": {"this_property": ["r²SCAN+rVV10 finite-difference Γ-point phonons with their ground state (11 atoms, 4×4×4 k-mesh): 58 s on 16 vCPUs (AMD EPYC).", "r²SCAN DFPT permittivity and Born charges with their ground state (11 atoms, 4×4×4 k-mesh, further k-points of its own for the field's response): 25 s on 16 vCPUs (AMD EPYC).", "r²SCAN DFPT Raman tensors and χ⁽²⁾ with their ground state (11 atoms, 4×4×4 k-mesh, 5×5×5 k-mesh for the density and further k-points of its own for the field's response): 10 min on 16 vCPUs (Intel Xeon).", "Together these used 3.2 vCPU-hours."]}}